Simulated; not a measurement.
{"formula": "RbLu(SO4)2", "space_group": "P2/c", "property": "shifts of the vibrations at Γ with pressure", "method": {"name": "harmonic modes at Γ, from force constants by perturbation theory in r²SCAN, in cells with 2% less and more volume, with the shape and atoms relaxed", "program": "The DFT code, with our own scripts for the modes and their slopes", "known_error": "In our tests on 14 insulators without moments, half of 62 measured slopes, all under 10 cm⁻¹ per GPa, were met within 0.4, and nine in ten within 1.1."}, "notes": ["A Grüneisen parameter is −d ln ν/d ln V, and a slope is that times the frequency over the bulk modulus, both at zero pressure and 0 K.", "In our tests, two codes' Grüneisen parameters differed by up to 0.15 for lines above 170 cm⁻¹, and mostly by up to 0.4 for those from 90 to 150, and none under 90 was compared. For a line near 90 cm⁻¹ that pressure softens fast, they were −5.9 and −4.4.", "Polar modes are taken at their transverse frequencies.", "The cell's angles change too, so the axes' changes needn't add up to the volume's.", "The remaining notes are on the crystal's structure and ground state.", "The gap in r²SCAN is typically 20 to 30% too narrow, by our tests."], "structure": {"cell": {"a": 8.791, "b": 5.081, "c": 7.591, "beta": 95.73}, "sites": [["Rb", "2e", 0, 0.1866, 0.25], ["Lu", "2f", 0.5, 0.1025, 0.25], ["S", "4g", 0.286, 0.3228, 0.8424], ["O", "4g", 0.1441, 0.3166, 0.9234], ["O", "4g", 0.2812, 0.1515, 0.6832], ["O", "4g", 0.3257, 0.4044, 0.2971], ["O", "4g", 0.4191, 0.2077, 0.9597]], "relaxed_in": "r²SCAN", "starting_structure": "a calculated one from the Materials Project"}, "values": {"highest_mode_slope_cm-1_per_GPa": 5.8, "highest_mode_gruneisen_parameter": 0.15, "least_gruneisen_parameter_of_modes_from_50_cm-1": -0.03, "modes": [{"frequency_cm-1": 52, "symmetry": "Bu", "allowed_in": "infrared", "gruneisen_parameter": 1.1, "slope_cm-1_per_GPa": 1.6, "kinetic_energy_and_motion": "Rb 78%, Lu 16%"}, {"frequency_cm-1": 61, "symmetry": "Bg", "allowed_in": "Raman", "gruneisen_parameter": 1.0, "slope_cm-1_per_GPa": 1.8, "kinetic_energy_and_motion": "Rb 66%, Lu 20%"}, {"frequency_cm-1": 68, "symmetry": "Ag", "allowed_in": "Raman", "gruneisen_parameter": 1.6, "slope_cm-1_per_GPa": 3.1, "kinetic_energy_and_motion": "Rb 53%, Lu 24%, O 16%"}, {"frequency_cm-1": 82, "symmetry": "Bg", "allowed_in": "Raman", "gruneisen_parameter": 1.8, "slope_cm-1_per_GPa": 4.4, "kinetic_energy_and_motion": "Rb 90%"}, {"frequency_cm-1": 82, "symmetry": "Au", "allowed_in": "infrared", "gruneisen_parameter": 4.2, "slope_cm-1_per_GPa": 10.1, "kinetic_energy_and_motion": "Rb 80%"}, {"frequency_cm-1": 89, "symmetry": "Ag", "allowed_in": "Raman", "gruneisen_parameter": 2.7, "slope_cm-1_per_GPa": 7.1, "kinetic_energy_and_motion": "Rb 46%, Lu 34%"}, {"frequency_cm-1": 92, "symmetry": "Bg", "allowed_in": "Raman", "gruneisen_parameter": 2.5, "slope_cm-1_per_GPa": 6.7, "kinetic_energy_and_motion": "O 37%, Lu 28%, Rb 25%"}, {"frequency_cm-1": 104, "symmetry": "Bu", "allowed_in": "infrared", "gruneisen_parameter": 3.4, "slope_cm-1_per_GPa": 10.5, "kinetic_energy_and_motion": "Rb 79%"}, {"frequency_cm-1": 109, "symmetry": "Bg", "allowed_in": "Raman", "gruneisen_parameter": 2.2, "slope_cm-1_per_GPa": 7.0, "kinetic_energy_and_motion": "O 76%; turns SO₄ groups"}, {"frequency_cm-1": 113, "symmetry": "Au", "allowed_in": "infrared", "gruneisen_parameter": 2.2, "slope_cm-1_per_GPa": 7.2, "kinetic_energy_and_motion": "O 91%; turns SO₄ groups"}, {"frequency_cm-1": 123, "symmetry": "Bg", "allowed_in": "Raman", "gruneisen_parameter": 1.2, "slope_cm-1_per_GPa": 4.4, "kinetic_energy_and_motion": "O 75%"}, {"frequency_cm-1": 126, "symmetry": "Bu", "allowed_in": "infrared", "gruneisen_parameter": 1.8, "slope_cm-1_per_GPa": 6.8, "kinetic_energy_and_motion": "O 83%; turns SO₄ groups"}, {"frequency_cm-1": 127, "symmetry": "Ag", "allowed_in": "Raman", "gruneisen_parameter": 1.9, "slope_cm-1_per_GPa": 7.2, "kinetic_energy_and_motion": "O 68%, S 27%; shifts SO₄ groups"}, {"frequency_cm-1": 132, "symmetry": "Bu", "allowed_in": "infrared", "gruneisen_parameter": 1.8, "slope_cm-1_per_GPa": 7.0, "kinetic_energy_and_motion": "O 54%, Lu 30%"}, {"frequency_cm-1": 137, "symmetry": "Bg", "allowed_in": "Raman", "gruneisen_parameter": 1.4, "slope_cm-1_per_GPa": 5.8, "kinetic_energy_and_motion": "Lu 83%"}, {"frequency_cm-1": 139, "symmetry": "Ag", "allowed_in": "Raman", "gruneisen_parameter": 2.5, "slope_cm-1_per_GPa": 10.2, "kinetic_energy_and_motion": "O 85%; turns SO₄ groups"}, {"frequency_cm-1": 142, "symmetry": "Au", "allowed_in": "infrared", "gruneisen_parameter": 1.5, "slope_cm-1_per_GPa": 6.3, "kinetic_energy_and_motion": "O 80%, S 18%"}, {"frequency_cm-1": 172, "symmetry": "Ag", "allowed_in": "Raman", "gruneisen_parameter": 0.76, "slope_cm-1_per_GPa": 3.9, "kinetic_energy_and_motion": "O 86%; turns SO₄ groups"}, {"frequency_cm-1": 175, "symmetry": "Bu", "allowed_in": "infrared", "gruneisen_parameter": 1.5, "slope_cm-1_per_GPa": 7.7, "kinetic_energy_and_motion": "O 78%, S 20%; shifts SO₄ groups"}, {"frequency_cm-1": 178, "symmetry": "Bg", "allowed_in": "Raman", "gruneisen_parameter": 0.91, "slope_cm-1_per_GPa": 4.8, "kinetic_energy_and_motion": "O 79%, S 20%; shifts SO₄ groups"}, {"frequency_cm-1": 184, "symmetry": "Au", "allowed_in": "infrared", "gruneisen_parameter": 1.97, "slope_cm-1_per_GPa": 10.7, "kinetic_energy_and_motion": "O 62%, Lu 26%"}, {"frequency_cm-1": 188, "symmetry": "Bg", "allowed_in": "Raman", "gruneisen_parameter": 0.85, "slope_cm-1_per_GPa": 4.7, "kinetic_energy_and_motion": "O 71%, S 18%; shifts SO₄ groups"}, {"frequency_cm-1": 192, "symmetry": "Bu", "allowed_in": "infrared", "gruneisen_parameter": 0.58, "slope_cm-1_per_GPa": 3.2, "kinetic_energy_and_motion": "O 76%, Lu 19%; turns SO₄ groups"}, {"frequency_cm-1": 196, "symmetry": "Ag", "allowed_in": "Raman", "gruneisen_parameter": 1.07, "slope_cm-1_per_GPa": 6.1, "kinetic_energy_and_motion": "O 60%, Lu 24%, S 16%; shifts SO₄ groups"}, {"frequency_cm-1": 199, "symmetry": "Au", "allowed_in": "infrared", "gruneisen_parameter": 0.58, "slope_cm-1_per_GPa": 3.4, "kinetic_energy_and_motion": "O 69%, Lu 17%"}, {"frequency_cm-1": 214, "symmetry": "Bu", "allowed_in": "infrared", "gruneisen_parameter": 1.36, "slope_cm-1_per_GPa": 8.6, "kinetic_energy_and_motion": "O 75%, Lu 20%; turns SO₄ groups"}, {"frequency_cm-1": 216, "symmetry": "Au", "allowed_in": "infrared", "gruneisen_parameter": 0.37, "slope_cm-1_per_GPa": 2.3, "kinetic_energy_and_motion": "O 84%, S 16%"}, {"frequency_cm-1": 217, "symmetry": "Bg", "allowed_in": "Raman", "gruneisen_parameter": 1.58, "slope_cm-1_per_GPa": 10.1, "kinetic_energy_and_motion": "O 58%, Lu 27%"}, {"frequency_cm-1": 224, "symmetry": "Ag", "allowed_in": "Raman", "gruneisen_parameter": 1.33, "slope_cm-1_per_GPa": 8.8, "kinetic_energy_and_motion": "O 90%; turns SO₄ groups"}, {"frequency_cm-1": 227, "symmetry": "Au", "allowed_in": "infrared", "gruneisen_parameter": 1.52, "slope_cm-1_per_GPa": 10.1, "kinetic_energy_and_motion": "O 82%, S 17%; turns SO₄ groups"}, {"frequency_cm-1": 235, "symmetry": "Bg", "allowed_in": "Raman", "gruneisen_parameter": 0.84, "slope_cm-1_per_GPa": 5.8, "kinetic_energy_and_motion": "O 85%; turns SO₄ groups"}, {"frequency_cm-1": 237, "symmetry": "Ag", "allowed_in": "Raman", "gruneisen_parameter": 0.67, "slope_cm-1_per_GPa": 4.6, "kinetic_energy_and_motion": "O 79%, S 20%"}, {"frequency_cm-1": 258, "symmetry": "Bu", "allowed_in": "infrared", "gruneisen_parameter": 0.58, "slope_cm-1_per_GPa": 4.4, "kinetic_energy_and_motion": "O 66%, Lu 24%; stretches Lu–O"}, {"frequency_cm-1": 410, "symmetry": "Au", "allowed_in": "infrared", "gruneisen_parameter": 0.21, "slope_cm-1_per_GPa": 2.5, "kinetic_energy_and_motion": "O 99%; bends SO₄ groups"}, {"frequency_cm-1": 423, "symmetry": "Ag", "allowed_in": "Raman", "gruneisen_parameter": 0.26, "slope_cm-1_per_GPa": 3.2, "kinetic_energy_and_motion": "O 100%; bends SO₄ groups"}, {"frequency_cm-1": 425, "symmetry": "Bg", "allowed_in": "Raman", "gruneisen_parameter": 0.15, "slope_cm-1_per_GPa": 1.9, "kinetic_energy_and_motion": "O 100%; bends SO₄ groups"}, {"frequency_cm-1": 426, "symmetry": "Bu", "allowed_in": "infrared", "gruneisen_parameter": 0.26, "slope_cm-1_per_GPa": 3.3, "kinetic_energy_and_motion": "O 99%; bends SO₄ groups"}, {"frequency_cm-1": 483, "symmetry": "Bu", "allowed_in": "infrared", "gruneisen_parameter": 0.25, "slope_cm-1_per_GPa": 3.5, "kinetic_energy_and_motion": "O 99%; bends SO₄ groups"}, {"frequency_cm-1": 488, "symmetry": "Bg", "allowed_in": "Raman", "gruneisen_parameter": 0.21, "slope_cm-1_per_GPa": 3.1, "kinetic_energy_and_motion": "O 99%; bends SO₄ groups"}, {"frequency_cm-1": 488, "symmetry": "Au", "allowed_in": "infrared", "gruneisen_parameter": 0.24, "slope_cm-1_per_GPa": 3.4, "kinetic_energy_and_motion": "O 98%; bends SO₄ groups"}, {"frequency_cm-1": 497, "symmetry": "Ag", "allowed_in": "Raman", "gruneisen_parameter": 0.22, "slope_cm-1_per_GPa": 3.2, "kinetic_energy_and_motion": "O 99%; bends SO₄ groups"}, {"frequency_cm-1": 580, "symmetry": "Bu", "allowed_in": "infrared", "gruneisen_parameter": 0.08, "slope_cm-1_per_GPa": 1.3, "kinetic_energy_and_motion": "O 77%, S 23%; bends SO₄ groups"}, {"frequency_cm-1": 586, "symmetry": "Ag", "allowed_in": "Raman", "gruneisen_parameter": 0.08, "slope_cm-1_per_GPa": 1.3, "kinetic_energy_and_motion": "O 77%, S 23%; bends SO₄ groups"}, {"frequency_cm-1": 591, "symmetry": "Bg", "allowed_in": "Raman", "gruneisen_parameter": 0.09, "slope_cm-1_per_GPa": 1.6, "kinetic_energy_and_motion": "O 77%, S 22%; bends SO₄ groups"}, {"frequency_cm-1": 595, "symmetry": "Bu", "allowed_in": "infrared", "gruneisen_parameter": 0.04, "slope_cm-1_per_GPa": 0.8, "kinetic_energy_and_motion": "O 76%, S 24%; bends SO₄ groups"}, {"frequency_cm-1": 599, "symmetry": "Au", "allowed_in": "infrared", "gruneisen_parameter": 0.11, "slope_cm-1_per_GPa": 1.9, "kinetic_energy_and_motion": "O 83%, S 17%; bends SO₄ groups"}, {"frequency_cm-1": 602, "symmetry": "Au", "allowed_in": "infrared", "gruneisen_parameter": 0.07, "slope_cm-1_per_GPa": 1.2, "kinetic_energy_and_motion": "O 75%, S 24%; bends SO₄ groups"}, {"frequency_cm-1": 609, "symmetry": "Ag", "allowed_in": "Raman", "gruneisen_parameter": 0.09, "slope_cm-1_per_GPa": 1.6, "kinetic_energy_and_motion": "O 77%, S 22%; bends SO₄ groups"}, {"frequency_cm-1": 609, "symmetry": "Bg", "allowed_in": "Raman", "gruneisen_parameter": 0.11, "slope_cm-1_per_GPa": 2.0, "kinetic_energy_and_motion": "O 79%, S 20%; bends SO₄ groups"}, {"frequency_cm-1": 656, "symmetry": "Bg", "allowed_in": "Raman", "gruneisen_parameter": 0.06, "slope_cm-1_per_GPa": 1.2, "kinetic_energy_and_motion": "O 72%, S 28%; bends SO₄ groups"}, {"frequency_cm-1": 660, "symmetry": "Bu", "allowed_in": "infrared", "gruneisen_parameter": 0.08, "slope_cm-1_per_GPa": 1.5, "kinetic_energy_and_motion": "O 74%, S 26%; bends SO₄ groups"}, {"frequency_cm-1": 673, "symmetry": "Au", "allowed_in": "infrared", "gruneisen_parameter": 0.13, "slope_cm-1_per_GPa": 2.6, "kinetic_energy_and_motion": "O 73%, S 27%; bends SO₄ groups"}, {"frequency_cm-1": 676, "symmetry": "Ag", "allowed_in": "Raman", "gruneisen_parameter": 0.11, "slope_cm-1_per_GPa": 2.2, "kinetic_energy_and_motion": "O 77%, S 23%; bends SO₄ groups"}, {"frequency_cm-1": 978, "symmetry": "Bu", "allowed_in": "infrared", "gruneisen_parameter": -0.03, "slope_cm-1_per_GPa": -0.9, "kinetic_energy_and_motion": "O 82%, S 18%; stretches S–O"}, {"frequency_cm-1": 979, "symmetry": "Au", "allowed_in": "infrared", "gruneisen_parameter": -0.01, "slope_cm-1_per_GPa": -0.2, "kinetic_energy_and_motion": "O 88%; stretches S–O"}, {"frequency_cm-1": 989, "symmetry": "Bg", "allowed_in": "Raman", "gruneisen_parameter": 0.02, "slope_cm-1_per_GPa": 0.5, "kinetic_energy_and_motion": "O 92%; stretches S–O"}, {"frequency_cm-1": 1004, "symmetry": "Ag", "allowed_in": "Raman", "gruneisen_parameter": 0.03, "slope_cm-1_per_GPa": 1.0, "kinetic_energy_and_motion": "O 89%; stretches S–O"}, {"frequency_cm-1": 1030, "symmetry": "Ag", "allowed_in": "Raman", "gruneisen_parameter": 0.09, "slope_cm-1_per_GPa": 2.8, "kinetic_energy_and_motion": "O 70%, S 30%; stretches S–O antisymmetrically"}, {"frequency_cm-1": 1030, "symmetry": "Bu", "allowed_in": "infrared", "gruneisen_parameter": 0.11, "slope_cm-1_per_GPa": 3.5, "kinetic_energy_and_motion": "O 74%, S 26%; stretches S–O"}, {"frequency_cm-1": 1052, "symmetry": "Au", "allowed_in": "infrared", "gruneisen_parameter": 0.05, "slope_cm-1_per_GPa": 1.4, "kinetic_energy_and_motion": "O 68%, S 32%; stretches S–O antisymmetrically"}, {"frequency_cm-1": 1064, "symmetry": "Bg", "allowed_in": "Raman", "gruneisen_parameter": 0.05, "slope_cm-1_per_GPa": 1.4, "kinetic_energy_and_motion": "O 66%, S 33%; stretches S–O antisymmetrically"}, {"frequency_cm-1": 1099, "symmetry": "Bu", "allowed_in": "infrared", "gruneisen_parameter": 0.23, "slope_cm-1_per_GPa": 7.3, "kinetic_energy_and_motion": "O 58%, S 42%; stretches S–O antisymmetrically"}, {"frequency_cm-1": 1100, "symmetry": "Ag", "allowed_in": "Raman", "gruneisen_parameter": 0.23, "slope_cm-1_per_GPa": 7.5, "kinetic_energy_and_motion": "O 58%, S 42%; stretches S–O antisymmetrically"}, {"frequency_cm-1": 1106, "symmetry": "Bg", "allowed_in": "Raman", "gruneisen_parameter": 0.23, "slope_cm-1_per_GPa": 7.4, "kinetic_energy_and_motion": "O 57%, S 43%; stretches S–O antisymmetrically"}, {"frequency_cm-1": 1112, "symmetry": "Au", "allowed_in": "infrared", "gruneisen_parameter": 0.23, "slope_cm-1_per_GPa": 7.4, "kinetic_energy_and_motion": "O 59%, S 41%; stretches S–O antisymmetrically"}, {"frequency_cm-1": 1227, "symmetry": "Bu", "allowed_in": "infrared", "gruneisen_parameter": 0.17, "slope_cm-1_per_GPa": 6.2, "kinetic_energy_and_motion": "O 57%, S 43%; stretches S–O antisymmetrically"}, {"frequency_cm-1": 1251, "symmetry": "Bg", "allowed_in": "Raman", "gruneisen_parameter": 0.19, "slope_cm-1_per_GPa": 7.0, "kinetic_energy_and_motion": "O 56%, S 44%; stretches S–O antisymmetrically"}, {"frequency_cm-1": 1257, "symmetry": "Au", "allowed_in": "infrared", "gruneisen_parameter": 0.22, "slope_cm-1_per_GPa": 8.0, "kinetic_energy_and_motion": "O 55%, S 45%; stretches S–O antisymmetrically"}, {"frequency_cm-1": 1287, "symmetry": "Ag", "allowed_in": "Raman", "gruneisen_parameter": 0.15, "slope_cm-1_per_GPa": 5.8, "kinetic_energy_and_motion": "O 55%, S 45%; stretches S–O antisymmetrically"}], "bulk_modulus_GPa": 34, "percent_change_of_axes_for_1_percent_of_volume": {"a": 0.42, "b": 0.1, "c": 0.44}}, "ground_state": {"method": "r²SCAN", "program": "dft", "energy_above_hull_meV_per_atom": 0, "magnetic_order": "none"}, "notes_on_the_results": {"notes": ["A separate calculation of its harmonic spectrum, by frozen waves, found no imaginary mode at its own wavevectors."]}, "run_times": {"this_property": ["r²SCAN relaxation in a fixed cell, 9 runs (24 atoms, 120 k-points): from 17 s (2 steps) to 34 s (6 steps) on 16 vCPUs (AMD EPYC), summing to 3.8 min.", "r²SCAN DFPT Γ-point phonons with their ground state, 3 runs (24 atoms, 32 k-points): 51 to 67 s each on 16 vCPUs (Intel Xeon), summing to 2.9 min.", "Together these used 1.8 vCPU-hours."]}}